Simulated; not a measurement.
{"formula": "Sr2PdAu2", "space_group": "C2/m", "property": "electric field gradients and quadrupole couplings", "method": {"name": "r²SCAN", "program": "our DFT code", "known_error": "These runs use's own PAW data, which differ from the ground state's."}, "notes": ["The gradients are for atoms at rest. Vzz is the tensor's principal value of largest size. A coupling is the size of eQVzz/h, for the isotope's tabulated quadrupole moment Q (Stone, IAEA, INDC(NDS)-0833, 2021). A site's number counts its element's sites in the structure's order.", "Spin–orbit coupling is left out, which can move the gradients at and beside Au. In our tests it moved some heavy elements' by next to nothing, and Bi's in Bi₂Se₃ by over half."], "caution": "Some of these results are doubtful; see the notes after them.", "structure": {"cell": {"a": 11.41, "b": 4.427, "c": 11.949, "beta": 118.08}, "sites": [["Sr", "4i", 0.0476, 0, 0.3591], ["Sr", "4i", 0.1968, 0, 0.1134], ["Pd", "4i", 0.2779, 0, 0.6864], ["Au", "4i", 0.3667, 0, 0.4176], ["Au", "4i", 0.4771, 0, 0.1095]], "relaxed_in": "r²SCAN", "starting_structure": "a calculated one from the Alexandria database"}, "values": {"sites": {"Sr1": {"Vzz_1e21_V_per_m2": 3.11, "asymmetry": 0.78, "isotope": "87Sr", "quadrupole_coupling_size_MHz": 22.9, "highest_NQR_line_MHz": 3.63}, "Sr2": {"Vzz_1e21_V_per_m2": 1.85, "asymmetry": 0.36, "isotope": "87Sr", "quadrupole_coupling_size_MHz": 13.6, "highest_NQR_line_MHz": 2.25}, "Pd": {"Vzz_1e21_V_per_m2": 7.5, "asymmetry": 0.41, "isotope": "105Pd", "quadrupole_coupling_size_MHz": 120, "highest_NQR_line_MHz": 34.8}, "Au1": {"Vzz_1e21_V_per_m2": 29.2, "asymmetry": 0.22, "Vzz_axis": "at 87° to its shortest bond (to Pd)", "isotope": "197Au", "quadrupole_coupling_size_MHz": 386, "highest_NQR_line_MHz": 194}, "Au2": {"Vzz_1e21_V_per_m2": -17.4, "asymmetry": 0.77, "Vzz_axis": "at 12° to its shortest bond (to Pd)", "isotope": "197Au", "quadrupole_coupling_size_MHz": 230, "highest_NQR_line_MHz": 126}}}, "ground_state": {"method": "r²SCAN", "program": "our DFT code", "energy_above_hull_meV_per_atom": 18, "magnetic_order": "none"}, "notes_on_the_results": {"notes": ["By Löwdin's projections in our DFT code, Au1's d orbitals hold 9.71 electrons, and dxy + dx²−y² − (dxz + dyz)/2 − dz² is −0.02, with z along the axis of Vzz; Au2's d orbitals hold 9.72 electrons, and dxy + dx²−y² − (dxz + dyz)/2 − dz² is +0.01, with z along the axis of Vzz. These counts move charge from anions to cations, so they compare only between sites with like neighbours, and to about 0.03 electron. A positive imbalance makes Vzz more positive, but uneven p orbitals, which aren't counted, often outweigh it.", "The gradient at Pd is what is left of large parts that cancel. In our repeats of gradients over 0.3 × 10²¹ V/m² that passed our other checks, our DFT code's and VASP's sizes differed by over a quarter at 3 of 36 sites of Pd.", "The gradient at Au1 and Au2 is less sure than the known error says. Those of linear gold(I) were 11 to 38% too small, and those of square-planar gold(III) up to 1.9 mm/s off, most of all where the measured one is near zero.", "At Sr1, Sr2 and Pd, a coarser mesh of k-points may change the gradient by up to a quarter, or by 0.04 × 10²¹ V/m² where it is small."]}, "run_times": {"this_property": ["Our DFT code, r²SCAN single point with electric field gradients (10 atoms, 1,600 k-points): 95 s on 16 vCPUs (Intel Xeon).", "Our DFT code, r²SCAN single point with electric field gradients on a coarser k-mesh as a check (10 atoms, 864 k-points): 29 s on 16 vCPUs (Intel Xeon).", "Our DFT code, r²SCAN single point (10 atoms, 400 k-points): 22 s on 16 vCPUs (AMD EPYC).", "Together these used 39 vCPU-minutes."]}}